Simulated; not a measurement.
{"formula": "V4CrFe", "space_group": "P4/mmm", "property": "magnetocrystalline anisotropy and orbital moments", "method": {"name": "r²SCAN with spin–orbit coupling, in the projected form, by second variation, summed by tetrahedra", "program": "dft", "known_error": "On 20 ferromagnetic metals in our tests, given their measured structures and orders, it had the measured easy direction for 16 and the anisotropy constant within a factor of two for 10, but another order can reverse its sign. r²SCAN has no unique form for spins that can tilt. On 60 random magnets with small cells, in the DFT code but with smearing, older PAW data and coarser k-meshes, the spin–orbit part in its multicollinear form, which we trust less, differed from the projected form's by a median of 21%, and had the other sign for 6. In the projected form, second variation came within 10% of self-consistent runs for 56 of the 58 of those that had both."}, "notes": ["The anisotropy is for 0 K, and includes the dipolar energy. We haven't tested the orbital moments against measurements.", "The remaining notes are on the crystal's structure and ground state.", "r²SCAN puts the magnetic metals Cr, Fe and Co too low in energy beside many of their compounds, so one that has been made can seem unstable, most of all where that element is among its competing phases.", "r²SCAN can give a metal moments that are too large, or that the real one lacks, and can choose the wrong order."], "caution": "The crystal's structure or ground state is in some doubt; see the notes after the results.", "values": {"anisotropy_constant_MJ_per_m3": -0.068, "anisotropy_energy_meV_per_magnetic_atom": -0.008, "easy_plane_at_right_angles_to": "c", "direction_is_clear_of_the_k_point_error": true, "orbital_moments_μB": {"spins along c": {"V1": -0.019, "V2": -0.004, "Cr": -0.005, "Fe": 0.033}, "spins along a": {"V1": -0.018, "V2": -0.005, "Cr": -0.007, "Fe": 0.033}}}, "structure": {"cell": {"a": 2.927, "c": 8.83}, "sites": [["V", "2g", 0, 0, 0.3371], ["V", "2h", 0.5, 0.5, 0.1621], ["Cr", "1a", 0, 0, 0], ["Fe", "1d", 0.5, 0.5, 0.5]], "relaxed_in": "r²SCAN", "starting_structure": "a calculated one from the Alexandria database"}, "ground_state": {"method": "r²SCAN", "program": "dft", "energy_above_hull_meV_per_atom": 8, "magnetic_order": "ferrimagnetic", "kind_of_order_is_decided_in_this_method": false}, "notes_on_the_results": {"notes": ["In the calculated order, spins are opposed in all of the Fe–V1 pairs at 2.52 Å and in none of the V1–V1 pairs at 2.88 Å. An element's sites are numbered as they come in the structure. The real crystal's pattern can be another.", "Spin–orbit coupling is added to the collinear state by second variation. In r²SCAN the spin moments within atomic spheres are V1 0.89, V2 −0.50, Cr 0.98, Fe −1.98 μB. The magnetic atoms are taken to be those of V1, Cr and Fe.", "The spins lie in the plane at right angles to c. Along c they cost 0.0080 meV per magnetic atom more, so K = −0.068 MJ/m³, to within about 0.004 from the k-points and how they are summed.", "In meV per magnetic atom, the energy along a less that along c is made of −0.0047 from spin–orbit coupling in second variation with smearing, −0.0002 from removing the smearing and −0.0030 from the dipolar fields between the atoms (without a sample's shape). Half the change in each element's spin–orbit energy is V −0.0016, Cr −0.0003, Fe −0.0029. That splits what two elements cause together equally between them, and would add up to the first part if second order were exact.", "Orbital moments are means over a site's atoms, projected on orthogonalised (Löwdin) atomic orbitals, in second variation, and positive where parallel to the atom's spin.", "The dipolar part is summed over the spin density of the run without spin–orbit coupling. It leaves out each atom's field on itself, taking an atom to be all the points that lie nearest to it. With touching spheres as the atoms, it would be −0.0027 meV per magnetic atom, in place of −0.0030.", "In its projected form, r²SCAN sees the spin density only along the direction that is being tested, so a tilt of the spins away from that direction has no exchange field.", "The finest k-mesh has 3,888 points. The directions' energies are summed on it by tetrahedra, which have no smearing but converge more slowly with the k-mesh. The density, the spin and orbital moments and the elements' shares have a Gaussian smearing of 0.1 eV. The PAW data and the cutoff, of 561 eV, are the defaults of the DFT code.", "The remaining notes are on the crystal's structure and ground state.", "Another structure of this formula, one built by analogy with a form of V₄MnFe, in space group C2/m, lies 7 meV per atom below the crystal."]}, "run_times": {"this_property": ["r²SCAN single point (6 atoms, 486 k-points, spin-polarised): 29 s on 4 vCPUs (Intel Xeon).", "NumPy and SciPy, dipolar sum over the spin density: 5 s on 4 vCPUs (Intel Xeon).", "r²SCAN single point with force-theorem magnetic anisotropy, continued from the converged state (6 atoms, 486 k-points, 3,888-point k-mesh for the non-self-consistent bands, spin-polarised): 3.3 min on 4 vCPUs (Intel Xeon).", "Together these used 15 vCPU-minutes."]}}